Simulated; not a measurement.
{"formula": "Al4SnO7", "space_group": "Pmn2_1", "property": "point defect", "of": {"defect": "Sn on Al's site", "site": ["Al", "4b", 0.2443, 0.6732, 0.0139]}, "method": {"name": "HSE06 supercell at one k-point, with the atoms held where r²SCAN left them after a search in PBEsol, and corrected for its size", "program": "VASP 6.6.1, with our DFT code for the band gap and the permittivities, and pydefect 0.10.1 for the correction"}, "notes": ["Only the nearest neighbours are listed, so longer bonds may be left out.", "The remaining notes are on the crystal's structure and ground state.", "The gap in r²SCAN is typically 20 to 30% too narrow, by our tests."], "caution": "Some of these results are doubtful; see the notes after them.", "values": {"host_band_gap_eV": 4.67, "stable_charges": [1, -1], "transition_levels": [{"charges": "+1/-1", "above_valence_band_eV": 2.67, "below_conduction_band_eV": 2.0}]}, "structure": {"cell": {"a": 12.64, "b": 5.177, "c": 4.966}, "sites": [["Al", "4b", 0.1207, 0.1699, 0], ["Al", "4b", 0.2443, 0.6732, 0.0139], ["Sn", "2a", 0, 0.6663, 0.3401], ["O", "2a", 0, 0.3104, 0.1005], ["O", "4b", 0.1237, 0.8375, 0.0835], ["O", "4b", 0.1479, 0.1957, 0.6646], ["O", "4b", 0.2199, 0.3643, 0.1676]], "relaxed_in": "r²SCAN", "starting_structure": "a calculated one from the Alexandria database"}, "ground_state": {"method": "r²SCAN", "program": "our DFT code", "energy_above_hull_meV_per_atom": 110, "magnetic_order": "none"}, "notes_on_the_results": {"notes": ["Charges from +1 to −1 were calculated, in a supercell of 96 atoms whose images lie 10.4 Å apart. There, at one mean-value k-point, away from Γ, VASP relaxed 13 defect structures with PBEsol, and then, with r²SCAN, the best at each charge that the defect held. A relaxation stops, often at its first step in the second functional, once it is predicted to gain under 4 meV more in the first or 8 meV in the second, and that gain is counted. One that runs out of steps may have up to 50 meV left. The size correction (after Kumagai and Oba) uses a static permittivity of 5.7 to 8.5 by axis. Of two sites it is on the one that is lowest at a charge of +1, by 0.24 eV in PBEsol. Its other charges were started only there, and on another site its levels may differ.", "VASP then ran HSE06 on three of the defect's structures and on the perfect cell, with the atoms held. Those are the states that were stable in r²SCAN or might become so, and the hybrid hasn't tested any other charge. The valence-band top is the perfect cell's highest level, moved by r²SCAN's step from its k-point to the true top, and the gap of 4.7 eV is HSE06's by our DFT code. These values leave out spin–orbit coupling, which narrows the ground state's gap by 0.02 eV.", "As the Fermi level rises through the gap, the defect's charge goes from +1 to −1. (+1/−1) lies 2.67 eV above the valence-band top and 2.00 eV below the conduction-band bottom. It takes more than one electron at once (negative U), and there the charge 0 lies 0.17 eV higher.", "Counting from the valence-band top, the study from r²SCAN's energies, in the same gap, has (+1/−1) at 2.64 eV.", "At a charge of +1, it has 6 O at 1.96 to 2.38 Å, where Al had 4 O at 1.70 to 1.80 Å, and lies 0.4 Å off the site, and 2 O atoms have moved 0.8 Å towards the defect's site. At a charge of −1, it has 3 O at 2.04 to 2.14 Å, where Al had 4 O at 1.70 to 1.80 Å (of which 1 O is now 2.99 Å away), and lies 0.5 Å off the site, and one O atom has moved 1.5 Å away from the defect's site.", "HSE06 often makes so wide a gap too narrow, by a few tenths of an eV or, in the widest, by over 2 eV, so levels may lie further from one edge or both than is given, and one just inside the true gap may be missed."], "on_the_method": {"known_error": "This sort of defect wasn't checked systematically, but donors' levels deeper than 0.1 eV were 0.3 eV from measured ones on average, and anion vacancies' 0.5 eV."}}, "run_times": {"this_property": ["Our DFT code, r²SCAN single point (24 atoms, 32 k-points): 14 s on 4 vCPUs (AMD EPYC).", "Our DFT code, HSE06 single point with band energies (24 atoms, 18 k-points, bands at 1 k-point): 74 s on 16 vCPUs (AMD EPYC).", "Our DFT code, r²SCAN single point with band energies (24 atoms, 64 k-points, bands at 4 k-points): 19 s on 4 vCPUs (AMD EPYC).", "Our DFT code, r²SCAN DFPT Γ-point phonons, permittivity and Born charges with their ground state (24 atoms, 32 k-points, further k-points of its own for the field's response): 62 s on 16 vCPUs (AMD EPYC).", "pydefect, finite-size charge corrections, 14 runs: 2 to 4 s each on 4 vCPUs (AMD EPYC), summing to 38 s.", "Its runs, timed or not, include those on the perfect crystal, and the semilocal search for the defect's structures."]}}